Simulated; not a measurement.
{"material": "amorphous Sb₄₀S₅₀Te₁₀", "nominal_atomic_percent": {"S": 50.0, "Sb": 40.0, "Te": 10.0}, "how_its_cells_were_made": "A learned potential (a NEP) cooled 6 melts of about 100 atoms (starting temperature 1200 K) at 0.7 K/ps, under 0.3 GPa, and another, PET-MAD, annealed them. VASP, in r²SCAN+rVV10 without spin, then relaxed each glass's atoms and volume at 0 K. The melts were cooled under a load, which was chosen to bring six trial glasses near their measured densities. So fast a quench leaves more disorder than a real glass has, and the composition may really crystallise or unmix.", "cell": "Number 5 of 6. One cell's values scatter about the glass's.", "atoms_in_the_cell": {"S": 50, "Sb": 40, "Te": 10}, "structure": {"method": "A learned potential's quench, last relaxed in r²SCAN+rVV10 by our DFT code.", "cubic_cell_side_angstrom": 14.272, "positions_angstrom": {"S": [[8.56, 13.89, 9.28], [0.21, 5.8, 10.72], [1.38, 10.69, 7.11], [9.08, 12.33, 12.7], [0.01, 13.34, 13.45], [8.32, 4.09, 12.65], [3.67, 2.39, 0.73], [8.36, 2.95, 8.07], [11.09, 5.71, 10.02], [12.79, 7.53, 5.66], [4.67, 8.97, 9.95], [5.6, 12.31, 10.34], [7.77, 10.51, 7.71], [7.61, 9.82, 0.94], [0.77, 2.71, 12.02], [11.01, 4.52, 6.09], [10.9, 6.21, 13.85], [8.75, 4.97, 1.98], [13.38, 4.94, 2.94], [12.67, 14.16, 7.85], [14.18, 11.98, 10.3], [13.1, 1.87, 1.12], [9.12, 1.11, 0.4], [5.02, 8.43, 13.47], [7.03, 6.03, 9.74], [4.83, 3.61, 8.04], [0.9, 3.98, 6.3], [3.17, 12.44, 4.76], [12.95, 2.99, 9.1], [10.87, 11.33, 9.63], [6.26, 1.15, 12.65], [5.75, 13.69, 6.88], [11.66, 8.83, 2.65], [4.45, 11.1, 1.62], [6.11, 7.27, 3.32], [2.82, 4.6, 3.16], [6.78, 11.51, 4.37], [3.58, 9.19, 4.59], [9.62, 12.55, 2.21], [7.26, 4.95, 5.54], [1.77, 1.25, 3.9], [12.67, 1.58, 4.79], [5.84, 7.99, 7.0], [9.07, 7.77, 5.45], [1.67, 7.11, 7.81], [5.45, 5.32, 0.51], [2.26, 0.83, 7.35], [2.8, 10.87, 12.3], [3.55, 13.47, 13.76], [13.12, 8.64, 9.1]], "Sb": [[8.07, 11.65, 10.22], [13.56, 6.33, 8.33], [4.52, 7.02, 5.23], [8.97, 5.37, 7.3], [0.92, 5.68, 4.51], [1.57, 3.62, 1.23], [1.27, 9.19, 9.09], [12.71, 3.98, 11.31], [13.84, 0.77, 9.9], [7.72, 13.4, 0.85], [6.14, 0.11, 9.23], [3.15, 8.5, 11.82], [4.82, 6.72, 8.88], [1.19, 13.76, 5.53], [1.83, 3.9, 10.17], [13.28, 9.78, 4.27], [6.67, 2.65, 6.24], [11.02, 6.76, 4.16], [10.84, 2.02, 6.43], [3.81, 1.51, 12.73], [9.92, 9.34, 7.25], [0.89, 11.4, 0.59], [2.85, 2.57, 5.7], [6.28, 3.69, 10.02], [7.96, 12.7, 6.21], [6.44, 4.86, 2.78], [3.83, 10.75, 6.45], [3.65, 13.43, 2.02], [12.85, 11.76, 8.15], [7.23, 2.65, 0.08], [8.39, 6.14, 14.03], [12.23, 13.96, 0.4], [4.97, 11.29, 13.49], [8.71, 10.47, 3.19], [3.98, 7.19, 1.15], [11.25, 7.47, 11.74], [12.12, 12.07, 11.7], [13.56, 7.45, 0.95], [9.58, 10.2, 13.78], [11.77, 2.86, 2.97]], "Te": [[13.74, 9.49, 13.26], [4.06, 4.71, 11.69], [1.69, 6.03, 13.92], [8.63, 8.52, 11.6], [13.48, 12.41, 2.67], [6.02, 0.56, 2.73], [10.89, 11.38, 5.55], [8.87, 1.29, 4.58], [11.54, 0.63, 11.6], [1.2, 8.66, 2.57]]}}, "density": {"method": "The volume that VASP's r²SCAN+rVV10 gave after the learned potential's quench.", "known_error": "It was about 4% under the measured density in 32 chalcogenide glasses and films.", "g_per_cm3": 4.43}, "thermal_conductivity": {"method": "Calculated by the harmonic theory of Allen and Feldman, in r²SCAN+rVV10 without spin, by our plane-wave PAW DFT code. That relaxed the cell's atoms again at its volume, to 0.003 eV/Å, and found its force constants by perturbation theory, at 300 eV and Γ. They were interpolated to 4×4×4 wavevectors, with the long-ranged forces of the Born charges. A mode's diffusivity sums its couplings to the others by the heat flux, and we gave that sum's delta function a Gaussian's standard deviation of 0.43 meV, which is four spacings of the lower half of the modes. The modes have Bose–Einstein statistics, and the structure is frozen at every temperature. Anharmonicity, the long free paths of sound waves, any electrons' heat and a film's interfaces are left out.", "known_error": "It usually reads low, and it failed its check on changes. For about 35 chalcogenide glasses and films at room temperature, it gave a median of about 0.75 of the measured value, and 0.6 to 1.15 for eight in ten. Most bulk selenides read about 0.7, as did Ge₂Sb₂Te₅, the best-measured film, while one laboratory's films and two Te-rich glasses mostly read high. It followed the changes among bulk Ge–Ga–Se glasses, but among like tellurides it did worse than assuming none. Other temperatures are unchecked, and many such glasses soften or crystallise below 600 K.", "at_300_k_w_per_m_k": 0.206, "along_x_y_and_z_at_300_k_w_per_m_k": [0.18, 0.222, 0.216], "by_temperature_w_per_m_k": {"100 K": 0.168, "150 K": 0.187, "200 K": 0.197, "250 K": 0.203, "300 K": 0.206, "400 K": 0.21, "500 K": 0.211, "600 K": 0.212}}, "dielectric_response": {"method": "Perturbation theory in r²SCAN+rVV10 by our DFT code, on one shifted k-point, with the ions' part from the harmonic modes at Γ. One soft mode can dominate that part in a cell.", "known_error": "These weren't checked against measurements, and defect levels in a quenched cell's gap can inflate them. In 99 chalcogenide cells the electronic constant was a median 6% above that of a method in VASP, and the static one 9%.", "electronic_dielectric_constant": 9.72, "static_dielectric_constant": 39.1, "mean_born_charges_e": {"S": -2.34, "Sb": 3.42, "Te": -2.01}}, "run_times": ["r²SCAN+rVV10 relaxation, perturbation theory with a field and Allen–Feldman sums in our DFT code (100 atoms): 891 s on 16 vCPUs (Intel Xeon)."]}